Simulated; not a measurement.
{"step": "CHCHCHCO* → CHCHCHC* + O*", "face": "Cu(111)", "about": "Part of a network of reactions for the thermal atomic layer deposition of Cu on itself. The slab was cut from the crystal at rev-vdW-DF2's lattice (a = 3.608 Å), and is 6.2 Å thick, with its lowest 50% of atoms held. In rev-vdW-DF2's tests of this slab with Cl, CO and an adatom, a finer k-mesh than the energies' moved an energy of adsorption by up to 0.02 eV (1.4%), a wider cell (where the site was the same) by 0.03 eV (2.2%), and more held layers by 0.04 eV (3.0%), where the percentages are of those energies' mean size.", "method": "Plane-wave PAW DFT in our DFT code. rev-vdW-DF2 made the structures and vibrations, from starts that learned potentials proposed, and r²SCAN+rVV10, optB88-vdW and RPBE are single points on those structures. optB88-vdW is close kin to rev-vdW-DF2, so their agreement shows little, and RPBE has no dispersion, so it binds large fragments too weakly. A star marks what is adsorbed. Each fragment is alone in its cell on a clean face, where a film that grows is crowded and rough. Energies are electronic, with no zero-point energy unless they say so. The slab is Cu64, with its lowest 32 atoms held, in a cell of 0.90 nm² by 22.5 Å, with a dipole correction. Its k-mesh is 2×2 shifted for structures and 4×4 shifted for energies, which are extrapolated from a Gaussian smearing of 0.2 eV. Each energy had a search for lower electronic states. rev-vdW-DF2's also tested for a magnet, and the other methods have spin only where it found one. Wavenumbers are with the slab held still, so by the reduced mass the stretch of a bond to one of its atoms is too low, by up to about half where that atom is much the lighter. Reactants and products are each at their lowest found, and apart, from runs that aren't among those timed here. Atoms count as bonded within 1.22 times the sum of their covalent radii plus 0.1 Å, and hollows of different stacking aren't told apart.", "search": "The learned potential PET-MAD began 18 scans and 40 guesses with the bonds half made, and refined the lowest, which it also tried at 24 other places. Another learned potential climbed from 32 copies of the lowest tops. DFT tried 2 of the lowest paths, and a lower one may exist. Moves between sites and conformers are taken to be faster than the step. One calculator jumped between all these structures, which is the likely cause of any warning on its trajectory's energy.", "known_errors": ["Against 15 barriers of small molecules on Ru, Rh, Ir and NiAl, derived from measurements (three are those of functionals that match molecular beams, one of them RPBE), the mean absolute error was 0.41 eV (46% of the mean size) in rev-vdW-DF2, 0.50 (55%) in r²SCAN+rVV10, 0.35 (39%) in optB88-vdW and 0.16 (18%) in RPBE. On average rev-vdW-DF2 put the 7 from the gas 0.56 eV (77%) too low, the 5 splittings on the surface 0.29 eV (31%) too low and the 3 recombinations 0.28 eV (22%) too high. In rev-vdW-DF2, 29 differences between them of over 0.2 eV (0.87 on average) were 58% off, and 86% had the right sign. So rev-vdW-DF2 missed our pass mark (0.2 eV and 25%, with differences under 50% off and 85% right in sign). RPBE met it. Trends between faces are barely tested. No measured case had a halogen, a precursor or a large ligand, or was on Mo or a silicide.", "A random 162 steps were searched again on PET-MAD alone, about three times as hard and from another seed. In rev-vdW-DF2 its top was over 0.1 eV lower (about 14% of a typical barrier) in 24, and that much higher in 11. Only 10 of the lower ones were converged saddles that lead to the products, and those were at most 0.5 eV lower.", "As a test of the program alone, VASP made r²SCAN+rVV10 single points on the same structures for 1099 steps of smaller fragments without spin. Its barriers differed from our DFT code's by a mean 0.004 eV (0.6% of their mean size), and by at most 0.03."], "outcome": "The top is a saddle that was converged on DFT's forces, with a negative curvature along its mode. DFT relaxations from its two sides gave the structures before and after it. Those could stop at 0.05 eV/Å, so either may be a shelf and no true minimum.", "top_above_the_reactants_eV": {"rev-vdW-DF2": 1.52, "r²SCAN+rVV10": 1.47, "optB88-vdW": 1.5, "RPBE": 1.66, "range": "0.19 eV, 12% of their mean size (0.05 eV without RPBE)"}, "reaction_energy_eV": {"rev-vdW-DF2": 0.66, "r²SCAN+rVV10": 0.52, "optB88-vdW": 0.64, "RPBE": 0.77, "range": "0.25 eV, 39% of their mean size (0.14 eV without RPBE)", "signs": "agree"}, "rates": {"about": "By transition-state theory, at kT/h over the highest in free energy of the top and the two sides, with no tunnelling, diffusion or count of equivalent paths. Where two fragments meet, a constant is per site, and is to be multiplied by both coverages. The adsorbate's atoms vibrate harmonically on a rigid slab, with imaginary modes and those under 50 cm⁻¹ raised to that, which understates the entropy of what is loosely bound.", "°C": [200, 300, 400], "forward": {"rev-vdW-DF2_zero_point_change_to_the_top_eV": -0.06, "rev-vdW-DF2_prefactor_over_the_top_at_300_°C_per_s": "4.1e+12", "log10_rate_constant_per_s": {"rev-vdW-DF2": [-3.0, -0.2, 1.8], "r²SCAN+rVV10": [-2.4, 0.2, 2.1], "optB88-vdW": [-2.8, -0.1, 1.9], "RPBE": [-4.5, -1.4, 0.7], "range": [2.1, 1.6, 1.4], "range_without_RPBE": [0.6, 0.4, 0.3]}}, "backward": {"rev-vdW-DF2_zero_point_change_to_the_top_eV": -0.04, "rev-vdW-DF2_prefactor_over_the_top_at_300_°C_per_s": "1.4e+13", "log10_rate_constant_per_s": {"rev-vdW-DF2": [4.4, 6.0, 7.1], "r²SCAN+rVV10": [3.4, 5.2, 6.4], "optB88-vdW": [4.3, 5.9, 7.0], "RPBE": [4.1, 5.7, 6.9], "range": [1.0, 0.8, 0.7], "range_without_RPBE": [1.0, 0.8, 0.7]}}}, "in_rev-vdW-DF2": {"apart": {"CHCHCHCO*": "C to 3 Cu; C to 2 Cu; O to 1 Cu", "CHCHCHC*": "C to 3 Cu; C to 2 Cu", "O*": "O to 3 Cu"}, "along_the_path": {"before": {"eV_against_the_top_on_the_structures_mesh": -1.64, "parting_C7–O8_Å": 1.28, "bonded": "C to 3 Cu; C to 1 Cu; O to 1 Cu"}, "top": {"eV_against_the_top_on_the_structures_mesh": 0.0, "parting_C7–O8_Å": 2.11, "bonded": "C to 3 Cu (×2); O to 3 Cu"}, "after": {"eV_against_the_top_on_the_structures_mesh": -0.67, "parting_C7–O8_Å": 3.33, "bonded": "C to 3 Cu (×2); O to 3 Cu"}}, "at_the_top": {"bonds_to_the_slab_Å": {"C1–Cu(s)": [2.08, 2.2, 2.25], "C7–Cu(s)": [1.91, 1.94, 2.15], "O8–Cu(s)": [1.93, 1.98, 2.02]}, "own_bonds_Å": {"C1–H2": 1.11, "C1–C3": 1.39, "C3–H4": 1.1, "C3–C5": 1.44, "C5–H6": 1.09, "C5–C7": 1.36}, "bader_charge_e": -1.49, "bader_charges_e": {"C1": -0.4, "H2": 0.02, "C3": 0.0, "H4": 0.03, "C5": -0.0, "H6": 0.08, "C7": -0.34, "O8": -0.88}, "work_function_eV": {"clean": 5.02, "with_it": 4.56}, "d_band_centre_of_the_bonded_atoms_when_clean_eV": -2.44, "largest_move_of_a_slab_atom_Å": 0.17, "wavenumbers_cm-1": "301i 80 134 148 251 307 313 332 350 386 442 626 687 784 900 991 1131 1190 1243 1331 1475 2891 3018 3065", "structure_Å": "C1 0.00 0.00 1.71; H2 -0.40 -0.95 2.12; C3 0.47 0.82 2.74; H4 0.34 0.48 3.78; C5 1.16 2.06 2.56; H6 1.52 2.63 3.42; C7 1.40 2.46 1.28; O8 2.51 4.25 1.29; Cu(s) -1.18 0.67 0.14; Cu(s) 0.13 -1.53 0.07; Cu(s) 1.35 0.66 0.11; Cu(s) 0.05 2.95 -0.02; Cu(s) 2.79 2.78 0.01; Cu(s) 3.94 5.10 0.15; Cu(s) 1.31 5.17 0.08"}}, "run_times": ["a search for a fragment's poses with the learned potential PET-MAD (72 atoms): 642 s on 16 vCPUs (AMD EPYC).", "a search for a step's saddles with the learned potential PET-MAD (72 atoms): 428 s on 16 vCPUs (AMD EPYC).", "rev-vdW-DF2 search for a saddle and its ends in our DFT code, with the learned potential PET-MAD choosing the steps (72 atoms): 1,406 s on 16 vCPUs (Intel Xeon).", "rev-vdW-DF2 relaxation of a slab in our DFT code (64 atoms): 33 s on 16 vCPUs (AMD EPYC).", "rev-vdW-DF2 single point on a slab in our DFT code, with a search for lower electronic states, 3 runs (64 to 72 atoms): 61 to 595 s each on 16 vCPUs (AMD EPYC, Intel Xeon).", "r²SCAN+rVV10 single point on a slab in our DFT code, with a search for lower electronic states, 2 runs (64 to 72 atoms): 156 to 241 s each on 16 vCPUs (AMD EPYC).", "optB88-vdW single point on a slab in our DFT code, with a search for lower electronic states, 2 runs (64 to 72 atoms): 51 to 70 s each on 16 vCPUs (AMD EPYC).", "RPBE single point on a slab in our DFT code, with a search for lower electronic states, 2 runs (64 to 72 atoms): 42 to 102 s each on 16 vCPUs (AMD EPYC, Intel Xeon).", "searches for saddles and their ends with a learned potential, and not DFT (72 atoms): 21 s on one shared H100.", "rev-vdW-DF2 force constants of an adsorbate by finite differences in our DFT code, 2 runs (72 atoms): 345 to 710 s each on 16 vCPUs (AMD EPYC, Intel Xeon)."]}